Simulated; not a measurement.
{"series": "A molecule breaks one of a surface atom's bonds (the proton's relay: none; the surface: Si(110), with one H on each top Si atom; the site: 1; the bond: to *SiH (a chain bond); the atom's end groups: (OCH₃); the atom's bonds to the solid: 3)", "what_changes": "the etchant", "about": "These values are gathered from the members' own records, and the series may have further members that aren't given here. A pair of members is compared in the methods that have both. The methods disagree on it if two put it in opposite orders, each by more than any stated margin, and it's otherwise too close to tell if one is within that margin. Signs are counted likewise. A percentage is null where the mean size is within the margin. Agreement between methods doesn't show that they're right.", "quantities": [{"quantity": "the barrier from the lowest earlier minimum on the surface to the saddle, in eV", "methods_and_checks": ["Plane-wave PAW DFT on slabs in VASP 6.6.1, with no zero-point terms. A learned potential proposed the structures, r²SCAN+rVV10 converged them, and any other method is a single point on those. Where 17 saddles from the same search were set against experiments, mostly for small molecules on silicon and metals, r²SCAN+rVV10's energy from the gas was off by 0.38 eV on average (70% of their mean size), and too low in 16. Against seven measured activation energies of eliminations from silanes, halodisilanes and germanes in the gas, r²SCAN+rVV10 with zero-point terms was off by 0.18 eV on average (8%), and missed our mark on the changes between like reactions (0.28 eV off, or about 100% of their mean size). On those molecules ωB97M-V (7%) and CCSD(T) (5%) met our marks. The highest step of one atom's removal didn't predict the measured activation energies of eight whole etches of Si and SiO₂, and missed our mark. Three of those, all by halogens or their atoms, had a stage for which no path to a stable product was found, and the other five were off by 0.8 eV on average (about 80%). These checks, and any counts of repeated searches, are from calculations in our DFT code, another code. The quickest 26 of 28 steps that were searched afresh in both codes had the same sort of outcome, though in one a search found only a part of the path. Their r²SCAN+rVV10 barriers and other energies differed by a mean 0.018 eV (under 2%), and by at most 0.05 eV but for two reaction energies (0.13 and 0.28 eV), whose searches probably found different products. The other 2 weren't compared. RPBE has no dispersion term, so can put a state that dispersion binds, as it does a large adsorbed molecule, far too high. The methods' agreement is therefore also counted without it. A value “on a cluster” is a hybrid's on the slab, corrected to the named method on a cluster that is cut from it, and so isn't independent of that hybrid's."], "members": [{"member": "HCl", "r²SCAN+rVV10": 1.56, "CCSD(T) on a cluster": 1.84, "HSE06-D3(BJ)": 1.7, "rev-vdW-DF2": 1.46, "RPBE": 1.69, "ωB97M-V on a cluster": 1.73}, {"member": "HF", "r²SCAN+rVV10": 1.8, "CCSD(T) on a cluster": 2.15, "HSE06-D3(BJ)": 1.99, "rev-vdW-DF2": 1.7, "RPBE": 1.86, "ωB97M-V on a cluster": 1.98}, {"member": "H₂O", "r²SCAN+rVV10": 2.06, "CCSD(T) on a cluster": 2.41, "HSE06-D3(BJ)": 2.25, "rev-vdW-DF2": 1.97, "RPBE": 2.25, "ωB97M-V on a cluster": 2.31}], "agreement": {"margin": 0.03, "all methods but CCSD(T) on a cluster and RPBE and ωB97M-V on a cluster": {"on_each_member's_sign": {"agree": 3, "disagree": 0}, "on_each_pair's_order": {"agree": 3, "disagree": 0}}, "all methods": {"on_each_member's_sign": {"agree": 3, "disagree": 0}, "on_each_pair's_order": {"agree": 3, "disagree": 0}}, "HSE06-D3(BJ) against r²SCAN+rVV10": {"on_each_member's_sign": {"agree": 3, "disagree": 0}, "on_each_pair's_order": {"agree": 3, "disagree": 0}, "mean_difference": 0.173, "mean_absolute_difference_as_percent_of_the_mean_size": 9.6, "mean_absolute_difference_in_changes_between_members_as_percent_of_their_mean_size": 10.0}, "rev-vdW-DF2 against r²SCAN+rVV10": {"on_each_member's_sign": {"agree": 3, "disagree": 0}, "on_each_pair's_order": {"agree": 3, "disagree": 0}, "mean_difference": -0.0967, "mean_absolute_difference_as_percent_of_the_mean_size": 5.4, "mean_absolute_difference_in_changes_between_members_as_percent_of_their_mean_size": 2.0}, "CCSD(T) on a cluster against r²SCAN+rVV10": {"on_each_member's_sign": {"agree": 3, "disagree": 0}, "on_each_pair's_order": {"agree": 3, "disagree": 0}, "mean_difference": 0.327, "mean_absolute_difference_as_percent_of_the_mean_size": 18.1, "mean_absolute_difference_in_changes_between_members_as_percent_of_their_mean_size": 14.0}, "RPBE against r²SCAN+rVV10": {"on_each_member's_sign": {"agree": 3, "disagree": 0}, "on_each_pair's_order": {"agree": 3, "disagree": 0}, "mean_difference": 0.127, "mean_absolute_difference_as_percent_of_the_mean_size": 7.0, "mean_absolute_difference_in_changes_between_members_as_percent_of_their_mean_size": 26.0}, "ωB97M-V on a cluster against r²SCAN+rVV10": {"on_each_member's_sign": {"agree": 3, "disagree": 0}, "on_each_pair's_order": {"agree": 3, "disagree": 0}, "mean_difference": 0.2, "mean_absolute_difference_as_percent_of_the_mean_size": 11.1, "mean_absolute_difference_in_changes_between_members_as_percent_of_their_mean_size": 16.0}}}, {"quantity": "the largest rise on the whole way from the reactants to the products, any desorption included, in eV", "methods_and_checks": ["Plane-wave PAW DFT on slabs in VASP 6.6.1, with no zero-point terms. A learned potential proposed the structures, r²SCAN+rVV10 converged them, and any other method is a single point on those. Where 17 saddles from the same search were set against experiments, mostly for small molecules on silicon and metals, r²SCAN+rVV10's energy from the gas was off by 0.38 eV on average (70% of their mean size), and too low in 16. Against seven measured activation energies of eliminations from silanes, halodisilanes and germanes in the gas, r²SCAN+rVV10 with zero-point terms was off by 0.18 eV on average (8%), and missed our mark on the changes between like reactions (0.28 eV off, or about 100% of their mean size). On those molecules ωB97M-V (7%) and CCSD(T) (5%) met our marks. The highest step of one atom's removal didn't predict the measured activation energies of eight whole etches of Si and SiO₂, and missed our mark. Three of those, all by halogens or their atoms, had a stage for which no path to a stable product was found, and the other five were off by 0.8 eV on average (about 80%). These checks, and any counts of repeated searches, are from calculations in our DFT code, another code. The quickest 26 of 28 steps that were searched afresh in both codes had the same sort of outcome, though in one a search found only a part of the path. Their r²SCAN+rVV10 barriers and other energies differed by a mean 0.018 eV (under 2%), and by at most 0.05 eV but for two reaction energies (0.13 and 0.28 eV), whose searches probably found different products. The other 2 weren't compared. RPBE has no dispersion term, so can put a state that dispersion binds, as it does a large adsorbed molecule, far too high. The methods' agreement is therefore also counted without it. A value “on a cluster” is a hybrid's on the slab, corrected to the named method on a cluster that is cut from it, and so isn't independent of that hybrid's."], "members": [{"member": "HCl", "r²SCAN+rVV10": 1.56, "CCSD(T) on a cluster": 1.84, "HSE06-D3(BJ)": 1.7, "rev-vdW-DF2": 1.46, "RPBE": 1.8, "ωB97M-V on a cluster": 1.73}, {"member": "HF", "r²SCAN+rVV10": 1.8, "CCSD(T) on a cluster": 2.15, "HSE06-D3(BJ)": 1.99, "rev-vdW-DF2": 1.7, "RPBE": 1.86, "ωB97M-V on a cluster": 1.98}, {"member": "H₂O", "r²SCAN+rVV10": 2.06, "CCSD(T) on a cluster": 2.41, "HSE06-D3(BJ)": 2.25, "rev-vdW-DF2": 1.97, "RPBE": 2.33, "ωB97M-V on a cluster": 2.31}], "agreement": {"margin": 0.03, "all methods but CCSD(T) on a cluster and RPBE and ωB97M-V on a cluster": {"on_each_member's_sign": {"agree": 3, "disagree": 0}, "on_each_pair's_order": {"agree": 3, "disagree": 0}}, "all methods": {"on_each_member's_sign": {"agree": 3, "disagree": 0}, "on_each_pair's_order": {"agree": 3, "disagree": 0}}, "HSE06-D3(BJ) against r²SCAN+rVV10": {"on_each_member's_sign": {"agree": 3, "disagree": 0}, "on_each_pair's_order": {"agree": 3, "disagree": 0}, "mean_difference": 0.173, "mean_absolute_difference_as_percent_of_the_mean_size": 9.6, "mean_absolute_difference_in_changes_between_members_as_percent_of_their_mean_size": 10.0}, "rev-vdW-DF2 against r²SCAN+rVV10": {"on_each_member's_sign": {"agree": 3, "disagree": 0}, "on_each_pair's_order": {"agree": 3, "disagree": 0}, "mean_difference": -0.0967, "mean_absolute_difference_as_percent_of_the_mean_size": 5.4, "mean_absolute_difference_in_changes_between_members_as_percent_of_their_mean_size": 2.0}, "CCSD(T) on a cluster against r²SCAN+rVV10": {"on_each_member's_sign": {"agree": 3, "disagree": 0}, "on_each_pair's_order": {"agree": 3, "disagree": 0}, "mean_difference": 0.327, "mean_absolute_difference_as_percent_of_the_mean_size": 18.1, "mean_absolute_difference_in_changes_between_members_as_percent_of_their_mean_size": 14.0}, "RPBE against r²SCAN+rVV10": {"on_each_member's_sign": {"agree": 3, "disagree": 0}, "on_each_pair's_order": {"agree": 3, "disagree": 0}, "mean_difference": 0.19, "mean_absolute_difference_as_percent_of_the_mean_size": 10.5, "mean_absolute_difference_in_changes_between_members_as_percent_of_their_mean_size": 42.0}, "ωB97M-V on a cluster against r²SCAN+rVV10": {"on_each_member's_sign": {"agree": 3, "disagree": 0}, "on_each_pair's_order": {"agree": 3, "disagree": 0}, "mean_difference": 0.2, "mean_absolute_difference_as_percent_of_the_mean_size": 11.1, "mean_absolute_difference_in_changes_between_members_as_percent_of_their_mean_size": 16.0}}}, {"quantity": "the saddle's energy from the gas, in eV", "methods_and_checks": ["Plane-wave PAW DFT on slabs in VASP 6.6.1, with no zero-point terms. A learned potential proposed the structures, r²SCAN+rVV10 converged them, and any other method is a single point on those. Where 17 saddles from the same search were set against experiments, mostly for small molecules on silicon and metals, r²SCAN+rVV10's energy from the gas was off by 0.38 eV on average (70% of their mean size), and too low in 16. Against seven measured activation energies of eliminations from silanes, halodisilanes and germanes in the gas, r²SCAN+rVV10 with zero-point terms was off by 0.18 eV on average (8%), and missed our mark on the changes between like reactions (0.28 eV off, or about 100% of their mean size). On those molecules ωB97M-V (7%) and CCSD(T) (5%) met our marks. The highest step of one atom's removal didn't predict the measured activation energies of eight whole etches of Si and SiO₂, and missed our mark. Three of those, all by halogens or their atoms, had a stage for which no path to a stable product was found, and the other five were off by 0.8 eV on average (about 80%). These checks, and any counts of repeated searches, are from calculations in our DFT code, another code. The quickest 26 of 28 steps that were searched afresh in both codes had the same sort of outcome, though in one a search found only a part of the path. Their r²SCAN+rVV10 barriers and other energies differed by a mean 0.018 eV (under 2%), and by at most 0.05 eV but for two reaction energies (0.13 and 0.28 eV), whose searches probably found different products. The other 2 weren't compared. RPBE has no dispersion term, so can put a state that dispersion binds, as it does a large adsorbed molecule, far too high. The methods' agreement is therefore also counted without it. A value “on a cluster” is a hybrid's on the slab, corrected to the named method on a cluster that is cut from it, and so isn't independent of that hybrid's."], "members": [{"member": "HCl", "r²SCAN+rVV10": 1.32, "CCSD(T) on a cluster": 1.65, "HSE06-D3(BJ)": 1.45, "rev-vdW-DF2": 1.23, "RPBE": 1.8, "ωB97M-V on a cluster": 1.53}, {"member": "HF", "r²SCAN+rVV10": 1.42, "CCSD(T) on a cluster": 1.87, "HSE06-D3(BJ)": 1.68, "rev-vdW-DF2": 1.38, "RPBE": 1.81, "ωB97M-V on a cluster": 1.69}, {"member": "H₂O", "r²SCAN+rVV10": 1.82, "CCSD(T) on a cluster": 2.23, "HSE06-D3(BJ)": 2.05, "rev-vdW-DF2": 1.78, "RPBE": 2.33, "ωB97M-V on a cluster": 2.13}], "agreement": {"margin": 0.03, "all methods but CCSD(T) on a cluster and RPBE and ωB97M-V on a cluster": {"on_each_member's_sign": {"agree": 3, "disagree": 0}, "on_each_pair's_order": {"agree": 3, "disagree": 0}}, "all methods": {"on_each_member's_sign": {"agree": 3, "disagree": 0}, "on_each_pair's_order": {"agree": 2, "disagree": 0, "too_close_to_tell": 1}}, "HSE06-D3(BJ) against r²SCAN+rVV10": {"on_each_member's_sign": {"agree": 3, "disagree": 0}, "on_each_pair's_order": {"agree": 3, "disagree": 0}, "mean_difference": 0.207, "mean_absolute_difference_as_percent_of_the_mean_size": 13.6, "mean_absolute_difference_in_changes_between_members_as_percent_of_their_mean_size": 26.0}, "rev-vdW-DF2 against r²SCAN+rVV10": {"on_each_member's_sign": {"agree": 3, "disagree": 0}, "on_each_pair's_order": {"agree": 3, "disagree": 0}, "mean_difference": -0.0567, "mean_absolute_difference_as_percent_of_the_mean_size": 3.7, "mean_absolute_difference_in_changes_between_members_as_percent_of_their_mean_size": 10.0}, "CCSD(T) on a cluster against r²SCAN+rVV10": {"on_each_member's_sign": {"agree": 3, "disagree": 0}, "on_each_pair's_order": {"agree": 3, "disagree": 0}, "mean_difference": 0.397, "mean_absolute_difference_as_percent_of_the_mean_size": 26.1, "mean_absolute_difference_in_changes_between_members_as_percent_of_their_mean_size": 24.0}, "RPBE against r²SCAN+rVV10": {"on_each_member's_sign": {"agree": 3, "disagree": 0}, "on_each_pair's_order": {"agree": 2, "disagree": 0, "too_close_to_tell": 1}, "mean_difference": 0.46, "mean_absolute_difference_as_percent_of_the_mean_size": 30.3, "mean_absolute_difference_in_changes_between_members_as_percent_of_their_mean_size": 24.0}, "ωB97M-V on a cluster against r²SCAN+rVV10": {"on_each_member's_sign": {"agree": 3, "disagree": 0}, "on_each_pair's_order": {"agree": 3, "disagree": 0}, "mean_difference": 0.263, "mean_absolute_difference_as_percent_of_the_mean_size": 17.3, "mean_absolute_difference_in_changes_between_members_as_percent_of_their_mean_size": 20.0}}}, {"quantity": "the adsorption energy, in eV", "methods_and_checks": ["Plane-wave PAW DFT on slabs in VASP 6.6.1, with no zero-point terms. A learned potential proposed the structures, r²SCAN+rVV10 converged them, and any other method is a single point on those. Where 17 saddles from the same search were set against experiments, mostly for small molecules on silicon and metals, r²SCAN+rVV10's energy from the gas was off by 0.38 eV on average (70% of their mean size), and too low in 16. Against seven measured activation energies of eliminations from silanes, halodisilanes and germanes in the gas, r²SCAN+rVV10 with zero-point terms was off by 0.18 eV on average (8%), and missed our mark on the changes between like reactions (0.28 eV off, or about 100% of their mean size). On those molecules ωB97M-V (7%) and CCSD(T) (5%) met our marks. The highest step of one atom's removal didn't predict the measured activation energies of eight whole etches of Si and SiO₂, and missed our mark. Three of those, all by halogens or their atoms, had a stage for which no path to a stable product was found, and the other five were off by 0.8 eV on average (about 80%). These checks, and any counts of repeated searches, are from calculations in our DFT code, another code. The quickest 26 of 28 steps that were searched afresh in both codes had the same sort of outcome, though in one a search found only a part of the path. Their r²SCAN+rVV10 barriers and other energies differed by a mean 0.018 eV (under 2%), and by at most 0.05 eV but for two reaction energies (0.13 and 0.28 eV), whose searches probably found different products. The other 2 weren't compared. RPBE has no dispersion term, so can put a state that dispersion binds, as it does a large adsorbed molecule, far too high. The methods' agreement is therefore also counted without it. A value “on a cluster” is a hybrid's on the slab, corrected to the named method on a cluster that is cut from it, and so isn't independent of that hybrid's."], "members": [{"member": "HCl", "r²SCAN+rVV10": -0.24, "CCSD(T) on a cluster": -0.19, "HSE06-D3(BJ)": -0.25, "rev-vdW-DF2": -0.23, "RPBE": 0.12, "ωB97M-V on a cluster": -0.2}, {"member": "HF", "r²SCAN+rVV10": -0.38, "CCSD(T) on a cluster": -0.28, "HSE06-D3(BJ)": -0.32, "rev-vdW-DF2": -0.32, "RPBE": -0.04, "ωB97M-V on a cluster": -0.29}, {"member": "H₂O", "r²SCAN+rVV10": -0.23, "CCSD(T) on a cluster": -0.17, "HSE06-D3(BJ)": -0.19, "rev-vdW-DF2": -0.19, "RPBE": 0.08, "ωB97M-V on a cluster": -0.18}], "agreement": {"margin": 0.03, "all methods but CCSD(T) on a cluster and RPBE and ωB97M-V on a cluster": {"on_each_member's_sign": {"agree": 3, "disagree": 0}, "on_each_pair's_order": {"agree": 2, "disagree": 0, "too_close_to_tell": 1}}, "all methods": {"on_each_member's_sign": {"agree": 1, "disagree": 2}, "on_each_pair's_order": {"agree": 2, "disagree": 1}}, "HSE06-D3(BJ) against r²SCAN+rVV10": {"on_each_member's_sign": {"agree": 3, "disagree": 0}, "on_each_pair's_order": {"agree": 2, "disagree": 0, "too_close_to_tell": 1}, "mean_difference": 0.03, "mean_absolute_difference_as_percent_of_the_mean_size": 12.9, "mean_absolute_difference_in_changes_between_members_as_percent_of_their_mean_size": 46.7}, "rev-vdW-DF2 against r²SCAN+rVV10": {"on_each_member's_sign": {"agree": 3, "disagree": 0}, "on_each_pair's_order": {"agree": 2, "disagree": 0, "too_close_to_tell": 1}, "mean_difference": 0.0367, "mean_absolute_difference_as_percent_of_the_mean_size": 12.9, "mean_absolute_difference_in_changes_between_members_as_percent_of_their_mean_size": 33.3}, "CCSD(T) on a cluster against r²SCAN+rVV10": {"on_each_member's_sign": {"agree": 3, "disagree": 0}, "on_each_pair's_order": {"agree": 2, "disagree": 0, "too_close_to_tell": 1}, "mean_difference": 0.07, "mean_absolute_difference_as_percent_of_the_mean_size": 24.7, "mean_absolute_difference_in_changes_between_members_as_percent_of_their_mean_size": 33.3}, "RPBE against r²SCAN+rVV10": {"on_each_member's_sign": {"agree": 1, "disagree": 2}, "on_each_pair's_order": {"agree": 2, "disagree": 0, "too_close_to_tell": 1}, "mean_difference": 0.337, "mean_absolute_difference_as_percent_of_the_mean_size": 118.8, "mean_absolute_difference_in_changes_between_members_as_percent_of_their_mean_size": 33.3}, "ωB97M-V on a cluster against r²SCAN+rVV10": {"on_each_member's_sign": {"agree": 3, "disagree": 0}, "on_each_pair's_order": {"agree": 2, "disagree": 0, "too_close_to_tell": 1}, "mean_difference": 0.06, "mean_absolute_difference_as_percent_of_the_mean_size": 21.2, "mean_absolute_difference_in_changes_between_members_as_percent_of_their_mean_size": 33.3}}}, {"quantity": "the reaction energy, in eV", "methods_and_checks": ["Plane-wave PAW DFT on slabs in VASP 6.6.1, with no zero-point terms. A learned potential proposed the structures, r²SCAN+rVV10 converged them, and any other method is a single point on those. Where 17 saddles from the same search were set against experiments, mostly for small molecules on silicon and metals, r²SCAN+rVV10's energy from the gas was off by 0.38 eV on average (70% of their mean size), and too low in 16. Against seven measured activation energies of eliminations from silanes, halodisilanes and germanes in the gas, r²SCAN+rVV10 with zero-point terms was off by 0.18 eV on average (8%), and missed our mark on the changes between like reactions (0.28 eV off, or about 100% of their mean size). On those molecules ωB97M-V (7%) and CCSD(T) (5%) met our marks. The highest step of one atom's removal didn't predict the measured activation energies of eight whole etches of Si and SiO₂, and missed our mark. Three of those, all by halogens or their atoms, had a stage for which no path to a stable product was found, and the other five were off by 0.8 eV on average (about 80%). These checks, and any counts of repeated searches, are from calculations in our DFT code, another code. The quickest 26 of 28 steps that were searched afresh in both codes had the same sort of outcome, though in one a search found only a part of the path. Their r²SCAN+rVV10 barriers and other energies differed by a mean 0.018 eV (under 2%), and by at most 0.05 eV but for two reaction energies (0.13 and 0.28 eV), whose searches probably found different products. The other 2 weren't compared. RPBE has no dispersion term, so can put a state that dispersion binds, as it does a large adsorbed molecule, far too high. The methods' agreement is therefore also counted without it. A value “on a cluster” is a hybrid's on the slab, corrected to the named method on a cluster that is cut from it, and so isn't independent of that hybrid's."], "members": [{"member": "HCl", "r²SCAN+rVV10": 0.24, "CCSD(T) on a cluster": 0.28, "HSE06-D3(BJ)": 0.26, "rev-vdW-DF2": 0.27, "RPBE": 1.06, "ωB97M-V on a cluster": 0.15}, {"member": "HF", "note": "It's to the lowest product found. The path's own is -0.29 eV in r²SCAN+rVV10. ", "r²SCAN+rVV10": -0.42, "HSE06-D3(BJ)": -0.24, "rev-vdW-DF2": -0.28, "RPBE": 0.26}, {"member": "H₂O", "note": "It's to the lowest product found, which is at another bond or site than the path. The path's own is +0.27 eV in r²SCAN+rVV10. ", "r²SCAN+rVV10": 0.12, "HSE06-D3(BJ)": 0.27, "rev-vdW-DF2": 0.23, "RPBE": 0.96}], "agreement": {"margin": 0.03, "all methods but CCSD(T) on a cluster and RPBE and ωB97M-V on a cluster": {"on_each_member's_sign": {"agree": 3, "disagree": 0}, "on_each_pair's_order": {"agree": 2, "disagree": 0, "too_close_to_tell": 1}}, "all methods": {"on_each_member's_sign": {"agree": 2, "disagree": 1}, "on_each_pair's_order": {"agree": 2, "disagree": 0, "too_close_to_tell": 1}}, "HSE06-D3(BJ) against r²SCAN+rVV10": {"on_each_member's_sign": {"agree": 3, "disagree": 0}, "on_each_pair's_order": {"agree": 2, "disagree": 0, "too_close_to_tell": 1}, "mean_difference": 0.117, "mean_absolute_difference_as_percent_of_the_mean_size": 44.9, "mean_absolute_difference_in_changes_between_members_as_percent_of_their_mean_size": 24.2}, "rev-vdW-DF2 against r²SCAN+rVV10": {"on_each_member's_sign": {"agree": 3, "disagree": 0}, "on_each_pair's_order": {"agree": 3, "disagree": 0}, "mean_difference": 0.0933, "mean_absolute_difference_as_percent_of_the_mean_size": 35.9, "mean_absolute_difference_in_changes_between_members_as_percent_of_their_mean_size": 16.7}, "RPBE against r²SCAN+rVV10": {"on_each_member's_sign": {"agree": 2, "disagree": 1}, "on_each_pair's_order": {"agree": 3, "disagree": 0}, "mean_difference": 0.78, "mean_absolute_difference_as_percent_of_the_mean_size": 300.0, "mean_absolute_difference_in_changes_between_members_as_percent_of_their_mean_size": 24.2}}}]}